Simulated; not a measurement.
{"formula": "Al2SbAs", "space_group": "P-4m2", "property": "band gap's change with temperature", "method": {"name": "the non-adiabatic theory of Allen, Heine and Cardona, with r²SCAN's electrons and harmonic phonons from displaced atoms in a supercell, and a learned potential's thermal expansion", "program": "VASP 6.6.1, with our DFT code for the Born charges, the electronic permittivity and the expansion's effect on the gap; UPET 0.3.1 for the learned potentials; phonopy 4.13.0 to test the phonons; and our own scripts for the force constants, the longest polar waves, Fröhlich's estimate and the expansion", "known_error": "In our tests on tetrahedral group IV, III–V and II–VI semiconductors, 12 slopes near 300 K were typically 12% off measurement, mostly too gentle, and 15 zero-point shifts 40% off (most against the values in Miglio et al., arXiv:2011.12765), mostly too large in size, but other crystals may err far more: in LiH the method missed nearly all of the gap's measured fall from 0 to 300 K."}, "notes": ["Each shift, and each change of the cell, is from the static crystal, whose atoms are at rest. A band edge's shift is positive upward in energy. The edges' wave vectors are the ground state's, and a real or warm crystal may order its valleys otherwise. Excitons, spin–orbit coupling and the phonons' anharmonicity are left out.", "The thermal expansion is by the quasi-harmonic approximation to first order, in the learned potential PET-OMAD, on a structure that the potential relaxed and DFT didn't. Its strains are put on the cell that is given, and DFT gives their effect on the gap.", "Such potentials' expansions are typically 10 to 20% off measurement, and sometimes far more, and they often err on which axis expands more.", "The phonons were calculated in one supercell, of 64 atoms and with one wave vector for its electrons, and interpolated to a mesh of 28×28×20, with a correction for longer polar waves.", "The interpolation has the atoms' dipoles but not their quadrupoles, which overstates the piezoelectric coupling to sound, and can steepen the gap's fall by a few hundredths of a meV/K.", "With Sb, spin–orbit coupling can change an edge and its shift.", "The vibrations are calculated without rVV10, in the cell that was relaxed with it.", "Fröhlich's binding, αħω, is what the field of the polar phonons alone would give a carrier at its band edge, and is only for comparison. Its mass is the square of the mean of √m over directions and over the edge's bands, a polar phonon's energy from the edge.", "The gap at 300 K is the ground state's gap without spin–orbit coupling plus the shift, so it has that gap's error.", "The remaining notes are on the crystal's structure and ground state.", "Without spin–orbit coupling, a narrow gap in r²SCAN+rVV10 of a compound of Sb, Te, Hg or Tl can be too wide as well as too narrow.", "With spin–orbit coupling a gap in r²SCAN+rVV10 is usually too narrow, so it needn't be nearer the real one than the gap without."], "values": {"slope_at_300_K_meV_per_K": -0.33, "zero_point_shift_meV": -57, "shift_at_300_K_meV": -125, "change_from_0_to_300_K_meV": -68, "band_gap_at_300_K_in_r²SCAN+rVV10_eV": 0.91, "by_vibrations_at_a_fixed_lattice": {"slope_at_300_K_meV_per_K": -0.33, "zero_point_shift_meV": -57, "shift_at_300_K_meV": -125}, "by_thermal_expansion": {"slope_at_300_K_meV_per_K": 0.0, "zero_point_shift_meV": 0, "shift_at_300_K_meV": -1}, "valence_edge_at_a_fixed_lattice": {"at": "Γ", "slope_at_300_K_meV_per_K": 0.18, "zero_point_shift_meV": 30, "shift_at_300_K_meV": 69}, "conduction_edge_at_a_fixed_lattice": {"at": "Γ", "slope_at_300_K_meV_per_K": -0.14, "zero_point_shift_meV": -26, "shift_at_300_K_meV": -55}, "frohlich_coupling": {"hole": 0.18, "electron": 0.13}, "frohlich_binding_meV": {"hole": 8, "electron": 6}, "frohlich_mass_m_e": {"hole": 0.4, "electron": 0.2}, "mean_electronic_permittivity": 9.4, "mean_static_permittivity": 11.0, "mean_polar_phonon_meV": 45, "mean_phonon_meV": 27, "rms_displacement_along_one_axis_pm": {"Al": {"0 K": 5.3, "300 K": 9.7}, "As": {"0 K": 4.2, "300 K": 9.0}, "Sb": {"0 K": 3.8, "300 K": 9.1}}, "volume_change_in_a_learned_potential_percent": {"0 K": 0.44, "300 K": 0.58}, "axes_change_at_300_K_in_a_learned_potential_percent": {"a": 0.2, "c": 0.18}}, "structure": {"cell": {"a": 4.177, "c": 5.92}, "sites": [["Al", "2g", 0, 0.5, 0.2692], ["Sb", "1a", 0, 0, 0], ["As", "1c", 0.5, 0.5, 0.5]], "relaxed_in": "r²SCAN+rVV10", "starting_structure": "an ordered model of a disordered alloy, made by putting other elements into a structure from the Materials Project or the Crystallography Open Database and relaxing it with the learned potential PET-OMat"}, "ground_state": {"method": "r²SCAN+rVV10", "program": "our DFT code", "energy_above_hull_meV_per_atom": 37, "band_gap_eV": 1.03, "band_gap_with_spin_orbit_eV": 0.86, "magnetic_order": "none"}, "notes_on_the_results": {"notes": ["A second learned potential, PET-MAD, gives its own expansion, likewise of a structure that it relaxed, which moves the gap by −1 meV at 0 K and −1 meV at 300 K, with a slope of −0.003 meV/K.", "Halving that mesh moves the shifts at 0 and 300 K by 3 and 1 meV, and the slope by 0.01 meV/K.", "In VASP's runs for the vibrations, the gap between the wave vectors of the ground state's edges is 1.05 eV before any shift."]}, "run_times": {"this_property": ["Our DFT code, r²SCAN single point (4 atoms, 216 k-points): 5 s on 4 vCPUs (AMD EPYC).", "Our DFT code, r²SCAN DFPT permittivity and Born charges with their ground state (4 atoms, 216 k-points, 1,000-point k-mesh for the density and further k-points of its own for the field's response): 42 s on 4 vCPUs (AMD EPYC).", "The learned potential PET-OMAD, relaxation, and quasi-harmonic phonons in supercells (4-atom unit cell): 56 s on 4 vCPUs (Intel Xeon).", "Our DFT code, r²SCAN+rVV10 single point, 7 runs (4 atoms, 392 k-points): 6 to 8 s each on 4 vCPUs (AMD EPYC), summing to 49 s.", "Our DFT code, r²SCAN+rVV10 single point with band energies, 8 runs (4 atoms, 96 k-points): from 5 s (bands at 3 k-points) to 7 s (bands at 64 k-points) on 4 vCPUs (AMD EPYC), summing to 51 s.", "The learned potential PET-MAD, relaxation, and quasi-harmonic phonons in supercells (4-atom unit cell): 74 s on 4 vCPUs (Intel Xeon)."]}}